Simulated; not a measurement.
{"fragment": "Hf(cyclo[CCHCHCHCH])(N(CH3)2)3", "formula": "HfC11H22N3", "face": "HfSi(210)", "about": "Part of a network of reactions for the thermal atomic layer deposition of HfSi on itself. The slab was cut from the crystal at rev-vdW-DF2's lattice (a = 6.878, b = 3.778, c = 5.234 Å), and is 6.0 Å thick, with its lowest 42% of atoms held and Si outermost. In rev-vdW-DF2 it had the lowest surface energy of 39 endings of 9 low-index faces that aren't polar, each in its smallest cell, at chemical potentials midway between those of the film's equilibria with its two neighbouring solids. In rev-vdW-DF2's tests of this slab with Cl, CO and an adatom, a finer k-mesh than the energies' moved an energy of adsorption by up to 0.004 eV (0.2%), a wider cell (where the site was the same) by 0.009 eV (0.5%), and more held layers by 0.07 eV (4.1%), where the percentages are of those energies' mean size.", "method": "Plane-wave PAW DFT. rev-vdW-DF2 made the structures and vibrations, from starts that learned potentials proposed, and r²SCAN+rVV10, optB88-vdW and RPBE are single points on those structures. optB88-vdW is close kin to rev-vdW-DF2, so their agreement shows little, and RPBE has no dispersion, so it binds large fragments too weakly. A star marks what is adsorbed. Each fragment is alone in its cell on a clean face, where a film that grows is crowded and rough. Energies are electronic, with no zero-point energy unless they say so. The slab is Hf48Si48, with its lowest 40 atoms held, in a cell of 2.14 nm² by 25 Å, with a dipole correction. Its k-mesh is 2×2 shifted for structures and 2×2 shifted for energies, which are extrapolated from a Gaussian smearing of 0.2 eV. Each energy had a search for lower electronic states. rev-vdW-DF2's also tested for a magnet, and the other methods have spin only where it found one. Free molecules and solids were relaxed in rev-vdW-DF2 too, in cells and meshes of their own, and each method has one cutoff for them and the slab. Atoms count as bonded within 1.22 times the sum of their covalent radii plus 0.1 Å, and hollows of different stacking aren't told apart. Wavenumbers are with the slab held still, so by the reduced mass the stretch of a bond to one of its atoms is too low, by up to about half where that atom is much the lighter.", "search": "The learned potential PET-MAD relaxed 112 starts, which were made by docking it at random sites. It then tried 96 changes to the lowest. Another learned potential relaxed 144 more starts. DFT relaxed 4 of the proposed structures.", "known_errors": ["Against 9 binding energies of H, O and small molecules on Ru, Rh and Ir, derived from measurements, the mean absolute error was 0.33 eV (29% of the mean size) in rev-vdW-DF2, 0.49 (43%) in r²SCAN+rVV10, 0.33 (29%) in optB88-vdW and 0.29 (25%) in RPBE. In rev-vdW-DF2, all of them were too strong. RPBE's error is mostly that of NH₃ and two alkanes, which it binds too weakly or not at all. In rev-vdW-DF2, 7 differences between them of over 0.2 eV (0.61 on average) were 25% off, and 100% had the right sign. So rev-vdW-DF2 missed our pass mark (0.2 eV and 25%, with differences under 50% off and 85% right in sign). Trends between faces are barely tested. No measured case had a halogen, a precursor or a large ligand, or was on Mo or a compound.", "In all 26 whole reactions that were checked against tabulated enthalpies (of metal halides, carbonyls and RuO₄), all four methods put the way from the gaseous precursor to the film too far uphill, by a mean 1.6 to 1.9 eV a molecule (47% to 57% of the mean size). Their spread doesn't show this error, and how it's shared among the steps is unknown.", "A random 75 early fragments were searched again, about three times as hard and from another seed. In rev-vdW-DF2 that found a state over 0.1 eV lower (3% of a mean formation energy) in 6 of them, by at most 0.8 eV. The larger ones among them had had about 50 to 65 starts on PET-MAD, where later ones have 112."], "first_starts_that_became_something_else_on_PET-MAD": {"Hf(cyclo[CCHCHCHCH])(N(CH3)2)2* + N(CH3)2*": 9, "Hf(cyclo[C(N(CH3)2)CHCHCHCH])(N(CH3)2)2*": 5, "Hf(cyclo[CCCHCHCH])(N(CH3)2)3* + H*": 1, "Hf(cyclo[CCH(N(CH3)2)CHCHCH])(N(CH3)2)2*": 1}, "formation_energy_eV": {"reaction": "Hf(solid) + 11 CH4(g) + 3 NH3(g) → Hf(cyclo[CCHCHCHCH])(N(CH3)2)3* + 15.5 H2(g)", "rev-vdW-DF2": 6.47, "r²SCAN+rVV10": 7.63, "optB88-vdW": 6.16, "RPBE": 11.63, "range": "5.47 eV, 69% of their mean size (1.47 eV without RPBE)", "signs": "agree"}, "in_rev-vdW-DF2": {"bonded": "Hf to 2 Hf and 2 Si; N to 1 Hf (×2); C to 1 Hf and 1 Si; C to 2 Hf; H to 1 Hf; C to 1 Hf (×3)", "bonds_to_the_slab_Å": {"Hf1–Si(s)": [2.81, 2.82], "Hf1–Hf(s)": [3.36, 3.6], "N6–Hf(s)": [2.31], "N24–Hf(s)": [2.35], "C29–Si(s)": [2.06], "C29–Hf(s)": [2.52], "C30–Hf(s)": [2.43, 2.62], "H31–Hf(s)": [2.24], "C32–Hf(s)": [2.5], "C34–Hf(s)": [2.54], "C36–Hf(s)": [2.52]}, "own_bonds_Å": {"Hf1–N6": 2.26, "C2–N6": 1.49, "N6–C7": 1.48, "Hf1–N15": 2.08, "C11–N15": 1.46, "N15–C16": 1.46, "Hf1–N24": 2.22, "C20–N24": 1.49, "N24–C25": 1.48, "Hf1–C29": 2.35, "C29–C30": 1.46, "C30–C32": 1.43, "C32–C34": 1.42, "C29–C36": 1.46, "C34–C36": 1.41}, "bader_charge_e": -1.12, "bader_charges_e": {"Hf1": 2.07, "C2": 0.29, "N6": -1.21, "C7": 0.27, "C11": 0.34, "N15": -1.14, "C16": 0.34, "C20": 0.27, "N24": -1.21, "C25": 0.29, "C29": -0.8, "C30": -0.33, "C32": -0.15, "C34": -0.12, "C36": -0.14}, "work_function_eV": {"clean": 4.4, "with_it": 3.67}, "d_band_centre_of_the_bonded_atoms_when_clean_eV": 1.39, "largest_move_of_a_slab_atom_Å": 0.31, "wavenumbers_cm-1": "50 52 72 78 92 98 105 125 128 142 155 170 183 190 200 209 217 219 239 240 246 252 255 265 281 284 302 306 330 346 374 414 418 474 486 520 574 594 757 774 810 818 860 868 873 875 936 972 998 1002 1039 1040 1055 1057 1061 1064 1076 1079 1089 1109 1113 1116 1117 1122 1181 1188 1221 1257 1292 1375 1377 1379 1386 1388 1401 1404 1406 1414 1418 1420 1426 1426 1430 1432 1437 1444 1449 1457 1463 2717 2843 2853 2866 2879 2884 2888 2888 2907 2939 2940 2944 2953 2964 3001 3009 3015 3029 3058 3115 3134 3144", "poses_and_their_eV_above_it_on_the_structures_mesh": [["Hf to 2 Hf and 2 Si; N to 1 Hf (×2); C to 1 Hf and 1 Si; C to 2 Hf; H to 1 Hf; C to 1 Hf (×3)", 0.0], ["Hf to 2 Hf and 2 Si; N to 1 Hf (×2); C to 1 Hf and 1 Si; C to 1 Hf (×3); C to 2 Hf; H to 1 Hf", 0.0], ["Hf to 3 Hf and 1 Si; N to 1 Hf (×2); C to 2 Hf; C to 1 Hf (×4)", 0.25], ["Hf to 3 Hf and 1 Si; N to 1 Hf (×2); C to 1 Hf (×3)", 0.54]], "structure_Å": "Hf1 0.00 0.00 1.93; C2 -2.09 2.16 2.90; H3 -2.86 1.46 2.54; H4 -1.85 1.93 3.95; H5 -2.53 3.18 2.86; N6 -0.87 2.08 2.06; C7 0.18 2.85 2.76; H8 1.16 2.74 2.25; H9 0.27 2.51 3.81; H10 -0.04 3.93 2.77; C11 0.39 0.18 5.04; H12 1.25 0.77 4.69; H13 0.78 -0.65 5.67; H14 -0.20 0.84 5.71; N15 -0.42 -0.33 3.95; C16 -1.58 -1.00 4.52; H17 -1.27 -1.90 5.11; H18 -2.29 -1.33 3.76; H19 -2.12 -0.33 5.22; C20 2.29 -1.90 2.71; H21 1.69 -2.65 2.17; H22 1.98 -1.88 3.77; H23 3.35 -2.22 2.66; N24 2.14 -0.56 2.08; C25 3.06 0.34 2.82; H26 4.11 0.07 2.61; H27 2.91 0.26 3.90; H28 2.93 1.39 2.50; C29 -1.20 -1.98 1.53; C30 -2.64 -1.77 1.38; H31 -3.14 -0.77 1.28; C32 -3.34 -2.89 1.94; H33 -4.41 -2.98 2.07; C34 -2.36 -3.84 2.36; H35 -2.57 -4.80 2.81; C36 -1.08 -3.31 2.11; H37 -0.14 -3.83 2.30; Si(s) 0.03 0.46 -0.85; Hf(s) 2.44 -0.84 -0.23; Hf(s) -1.29 2.64 -0.14; Si(s) -0.01 -1.89 -0.14; Hf(s) -2.15 -3.57 -0.16; Hf(s) -2.58 -0.40 -0.85"}, "notes_on_the_results": {"doubts": ["It has a ring that lies on the slab, and holds its Hf by only one carbon, so it's well on the way to splitting."]}, "run_times": ["a search for a fragment's poses with the learned potential PET-MAD (133 atoms): 1,664 s on 16 vCPUs (AMD EPYC).", "relaxations with a learned potential, and not DFT (133 atoms): 44 s on one shared H100.", "rev-vdW-DF2 relaxation of a slab, 5 runs (96 to 133 atoms): 89 to 1,446 s each on 16 vCPUs (AMD EPYC, Intel Xeon).", "rev-vdW-DF2 single point on a slab, with a search for lower electronic states, 3 runs (96 to 133 atoms): 130 to 386 s each on 16 vCPUs (AMD EPYC, Intel Xeon).", "r²SCAN+rVV10 single point on a slab, with a search for lower electronic states, 2 runs (96 to 133 atoms): 265 to 327 s each on 16 vCPUs (AMD EPYC, Intel Xeon).", "optB88-vdW single point on a slab, with a search for lower electronic states, 2 runs (96 to 133 atoms): 123 to 138 s each on 16 vCPUs (AMD EPYC, Intel Xeon).", "RPBE single point on a slab, with a search for lower electronic states, 2 runs (96 to 133 atoms): 66 to 95 s each on 16 vCPUs (AMD EPYC).", "rev-vdW-DF2 force constants of an adsorbate by finite differences in the DFT code, 7 runs (133 atoms): 1,595 to 5,511 s each on 16 vCPUs (AMD EPYC, Intel Xeon)."]}